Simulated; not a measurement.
{"formula": "Li3NbO4", "space_group": "Pmn2_1", "property": "band gap", "method": {"name": "HSE06, without phonons or spin–orbit coupling, but for the values that name the coupling", "program": "dft"}, "notes": ["HSE06's band edges were sought on its k-mesh, at points where the ground state's bands lie at or near their edges, and where its own levels pointed to a narrower gap. So a place that symmetry doesn't fix is usually taken from those bands, and is only rough.", "Coordinates of k are in the reciprocal axes of the conventional cell."], "values": {"band_gap_eV": 6.95, "gap_type": "indirect", "valence_top_at": "near k = (0.5, 0.32, 0.47)", "conduction_bottom_at": "near k = (0.33, 0, 0)", "least_direct_gap_eV": 7.12, "least_direct_gap_at": "near k = (0, 0.27, 0)", "band_gap_with_spin_orbit_eV": 6.93}, "structure": {"cell": {"a": 6.506, "b": 5.604, "c": 4.895}, "sites": [["Li", "2a", 0, 0.1857, 0], ["Li", "4b", 0.2459, 0.3394, 0.4987], ["Nb", "2a", 0, 0.8365, 0.5058], ["O", "2a", 0, 0.1538, 0.3986], ["O", "2a", 0, 0.8344, 0.8854], ["O", "4b", 0.2355, 0.6757, 0.3977]], "relaxed_in": "r²SCAN", "starting_structure": "a calculated one from the Open Quantum Materials Database"}, "ground_state": {"method": "r²SCAN", "program": "dft", "energy_above_hull_meV_per_atom": 21, "band_gap_eV": 5.79, "magnetic_order": "none"}, "notes_on_the_results": {"notes": ["The gap with spin–orbit coupling is HSE06's, less the 0.02 eV that the coupling takes from the gap in r²SCAN on this structure.", "The remaining notes are on the crystal's structure and ground state.", "The crystal lies 21 meV per atom above another structure of this formula, a measured one (COD 2009724) in space group I-43m."], "on_the_method": {"known_error": "In our tests on 35 oxides of early transition metals to which it gave over 4 eV, HSE06's gap was always wider than the measured one, mostly an edge of absorption, by 1.0 eV on average."}}, "run_times": {"this_property": ["HSE06 single point with band energies (16 atoms, 36 k-points, bands at 12 k-points): 26 s on 16 vCPUs (AMD EPYC).", "r²SCAN+SOC single point with band energies (16 atoms, 48 k-points, with a search for the band edges over many further k-points): 27 s on 16 vCPUs (AMD EPYC).", "Together these used 14 vCPU-minutes.", "Of these, the runs added for a study of the band edges with spin–orbit coupling (methods run: r²SCAN+SOC) used 7.2 vCPU-minutes.", "A calculation may also rest on runs that weren't added for it."]}}